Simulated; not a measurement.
{"formula": "BiCl", "space_group": "C2/m", "property": "electric field gradients and quadrupole couplings", "method": {"name": "r²SCAN+rVV10", "program": "dft", "known_error": "In our tests on 74 crystals, 83 quadrupole couplings of various elements lay typically 10% from the measured ones, and within 25% four times in five, though small ones can be far off."}, "notes": ["The gradients are for atoms at rest. Vzz is the tensor's principal value of largest size. A coupling is the size of eQVzz/h, for the isotope's tabulated quadrupole moment Q (Stone, IAEA, INDC(NDS)-0833, 2021, and for Bi arXiv:2503.19488). A site's number counts its element's sites in the structure's order. The gradients are calculated with harder PAW data than usual, which can change the gradients at elements other than Bi by about a tenth.", "Spin–orbit coupling is left out, which can move the gradients at and beside Bi. In our tests it moved some heavy elements' by next to nothing, and Bi's in Bi₂Se₃ by over half.", "The remaining notes are on the crystal's structure and ground state.", "The ground state's two gaps alone don't show whether spin–orbit coupling has inverted the bands.", "Without spin–orbit coupling, the gap in r²SCAN+rVV10 of a compound of Pb, Bi or Po can be far wider than the real one, as it is in PbTe and Bi₂Te₃.", "With spin–orbit coupling a gap in r²SCAN+rVV10 is usually too narrow, unless the bands are inverted, so it needn't be nearer the real one than the gap without."], "caution": "The crystal's structure or ground state is in some doubt; see the notes after the results.", "structure": {"cell": {"a": 12.751, "b": 4.16, "c": 9.965, "beta": 109.32}, "sites": [["Bi", "4i", 0.1636, 0, 0.4921], ["Bi", "4i", 0.2213, 0, 0.8143], ["Cl", "4i", 0.127, 0, 0.134], ["Cl", "4i", 0.432, 0, 0.233]], "relaxed_in": "r²SCAN+rVV10", "starting_structure": "a guess, made by putting other elements into another crystal's structure, and relaxing or resizing it with learned potentials"}, "values": {"sites": {"Bi1": {"Vzz_1e21_V_per_m2": 19.5, "asymmetry": 0.45, "Vzz_axis": "towards a neighbouring Bi", "isotope": "209Bi", "quadrupole_coupling_size_MHz": 199, "highest_NQR_line_MHz": 32.6}, "Bi2": {"Vzz_1e21_V_per_m2": -167, "asymmetry": 0.07, "Vzz_axis": "towards a neighbouring Bi", "isotope": "209Bi", "quadrupole_coupling_size_MHz": 1708, "highest_NQR_line_MHz": 285}, "Cl1": {"Vzz_1e21_V_per_m2": -9.1, "asymmetry": 0.56, "isotope": "35Cl", "quadrupole_coupling_size_MHz": 18.0, "highest_NQR_line_MHz": 9.46}, "Cl2": {"Vzz_1e21_V_per_m2": -10.7, "asymmetry": 0.36, "isotope": "35Cl", "quadrupole_coupling_size_MHz": 21.0, "highest_NQR_line_MHz": 10.7}}}, "ground_state": {"method": "r²SCAN+rVV10", "program": "dft", "energy_above_hull_meV_per_atom": 40, "magnetic_order": "none"}, "notes_on_the_results": {"notes": ["By Löwdin's projections, Bi1's p orbital along the axis of Vzz holds 0.94 electrons, and the two across it 1.03 each on average; Bi2's p orbital along the axis of Vzz holds 1.16 electrons, and the two across it 0.56 each on average. These counts move charge from anions to cations, so they compare only between sites with like neighbours, and to about 0.03 electron. In our tests such counts followed large changes of a gradient, but not always those of about 10%.", "The remaining notes are on the crystal's structure and ground state.", "The crystal's relaxation moved far from the starting structure.", "Another structure of this formula, one built by analogy with a form of BiBr, in space group C2/m too but with its atoms arranged differently, lies 8 meV per atom below the crystal."]}, "run_times": {"this_property": ["r²SCAN+rVV10 single point with electric field gradients (8 atoms, 150 k-points, 800 eV cutoff): 85 s on 4 vCPUs (Intel Xeon).", "r²SCAN+rVV10 single point (8 atoms, 150 k-points): 37 s on 4 vCPUs (Intel Xeon).", "Together these used 8.1 vCPU-minutes."]}}